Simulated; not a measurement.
{"formula": "ZnSb2F8", "space_group": "C2/m", "property": "dielectric response", "method": {"name": "r²SCAN perturbation theory for the field, and r²SCAN+rVV10 finite displacements for the vibrations, at 0 K", "program": "dft", "known_error": "In our tests against measurements, in r²SCAN, electronic permittivities of main-group and closed-shell compounds were typically 4% too high (65 crystals), and static ones under 20 were 4% off (85, mostly measured at room temperature)."}, "notes": ["The indices and the reflectance, at normal incidence, hold well below the gap and above the vibrations, and the polarisability is by Clausius and Mossotti's relation. A single permittivity is a mean over directions, and the single index and the reflectance follow from the mean electronic permittivity. The principal indices are listed lowest first, and the birefringence is their spread.", "Tensors have x along a and y in the plane of a and b, and a Born tensor is that of the atom at its site's listed position, with a row for each direction of the field. An element's sites are numbered in the structure's order.", "The listed frequencies are harmonic, at Γ and transverse, with each degenerate set given once. Stability away from Γ wasn't calculated.", "The values leave out spin–orbit coupling.", "The remaining notes are on the crystal's structure and ground state.", "The gap of a halide in r²SCAN+rVV10 is typically 25 to 35% too narrow, by our tests."], "values": {"static_permittivity": 12.5, "electronic_permittivity": 2.83, "ionic_permittivity": 9.62, "refractive_index": 1.68, "principal_refractive_indices": [1.624, 1.703, 1.72], "birefringence": 0.097, "reflectance_below_the_gap": 0.065, "electronic_polarisability_Å3_per_formula_unit": 14.0, "static_permittivity_tensor": [[11.1, 0, 3.9], [0, 17.7, 0], [3.9, 0, 8.61]], "electronic_permittivity_tensor": [[2.82, 0, 0.12], [0, 2.96, 0], [0.12, 0, 2.72]], "born_charges_e": [{"site": "Zn", "mean": 2.63, "tensor": [[2.77, 0, -0.2], [0, 2.76, 0], [0.26, 0, 2.35]]}, {"site": "Sb", "mean": 3.9, "tensor": [[3.51, 0, 0.63], [0, 4.54, 0], [0.44, 0, 3.67]]}, {"site": "F1", "mean": -1.21, "tensor": [[-2.31, 0, 0.53], [0, -0.58, 0], [0.26, 0, -0.75]]}, {"site": "F2", "mean": -1.25, "tensor": [[-1.18, 0, -0.55], [0, -0.52, 0], [-0.26, 0, -2.06]]}, {"site": "F3", "mean": -1.38, "tensor": [[-0.7, -0.01, -0.25], [-0.08, -2.4, -0.41], [-0.29, -0.16, -1.02]]}], "infrared_active_frequencies_cm-1": [100, 109, 118, 145, 182, 185, 229, 234, 267, 274, 279, 331, 423, 452, 524], "permittivity_that_each_adds": [0.19, 2.52, 2.62, 0.01, 0.67, 0.57, 0.52, 0.71, 0.15, 0.11, 0.14, 0.81, 0.13, 0.24, 0.22], "other_optical_frequencies_cm-1": [67, 105, 114, 130, 133, 170, 206, 223, 255, 262, 285, 347, 417, 467, 548], "highest_polar_longitudinal_frequency_cm-1": 596}, "structure": {"cell": {"a": 9.212, "b": 6.92, "c": 5.092, "beta": 107.15}, "sites": [["Zn", "2a", 0, 0, 0], ["Sb", "4i", 0.337, 0, 0.688], ["F", "4i", 0.1293, 0, 0.7305], ["F", "4i", 0.3919, 0, 0.0964], ["F", "8j", 0.142, 0.1985, 0.229]], "relaxed_in": "r²SCAN+rVV10", "starting_structure": "a calculated one from the Alexandria database"}, "ground_state": {"method": "r²SCAN+rVV10", "program": "dft", "energy_above_hull_meV_per_atom": 24, "magnetic_order": "none"}, "notes_on_the_results": {"notes": ["Light that passes straight through the layers has indices of 1.677 and 1.720, which differ by 0.043.", "For a field straight across the layers the static permittivity is 8.61. Of the 9.62 that the ions add to the mean permittivity, 2.62 comes from the vibration at 118 cm⁻¹ (kinetic energy 45% F, 31% Zn and 24% Sb), 2.52 from that at 109 cm⁻¹ (83% F) and 0.81 from that at 331 cm⁻¹ (90% F). The lowest vibration that adds 0.1 or more is at 100 cm⁻¹ (88% F), and adds 0.19. The polar vibrations' mean frequency, weighted by what each adds and taken over inverse squares, is 140 cm⁻¹.", "The lowest optical vibration's kinetic energy is 97% F, and the highest one's 94% F.", "The structure's symmetry forbids piezoelectricity."]}, "run_times": {"this_property": ["r²SCAN+rVV10 finite-difference Γ-point phonons with their ground state (11 atoms, 60 k-points): 28 s on 16 vCPUs (AMD EPYC).", "r²SCAN DFPT permittivity and Born charges with their ground state (11 atoms, 60 k-points, further k-points of its own for the field's response): 11 s on 16 vCPUs (AMD EPYC).", "Together these used 10 vCPU-minutes."]}}